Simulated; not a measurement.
{"formula": "PrAlO3", "space_group": "R-3c", "property": "relaxed structure and ground state", "method": {"name": "r²SCAN", "program": "our DFT code", "in_general": "The crystal is relaxed with density functional theory in our DFT code, a plane-wave PAW code, using r²SCAN, a meta-GGA functional, with spin. DFT starts from a learned potential's guess (PET-MAD or PET-OMat) where that lies near the starting structure, and from the starting structure too where the guess goes far. A few collinear magnetic orders are tried wherever a moment survives, and the relaxation keeps the starting symmetry unless such an order lowers it. All this is at 0 K, for perfectly ordered crystals, without zero-point energy, spin–orbit coupling, a Hubbard U or long-range dispersion forces.", "caveats": ["Holding 4f in the core leaves false steps in formation energy. Beyond La's own error against measurement, our sesquioxides in plain r²SCAN are bound too weakly by 0.4 eV for each Pr, 0.25 for Nd and 0.1 for Sm, and too strongly by up to 0.1 for Tb to Er and 0.2 for Tm.", "The steps are smaller in alloys. The energy above competing phases mostly cancels these steps. A frozen 4f shell overstates the lanthanides' contraction. In our r²SCAN tests against measured cells, insulators' volumes were typically 2% too large with Pr or Nd and 1 to 2% too small with Dy to Tm, against 0.5% too large with Y, La or Lu.", "Our PAW files hold the 4f electrons of Pr in the core, as those of a trivalent ion, so its 4f moments and levels are left out unless a method treats that shell by name."]}, "notes": ["Pr is calculated as trivalent, with its 4f electrons held in the core, so their moment and levels are left out. Its PAW file is pslibrary's, regenerated by Quantum ESPRESSO 7.5's atomic code with an added f projector that was set by agreement with VASP.", "Holding 4f in the core leaves false steps in formation energy. Beyond La's own error against measurement, our sesquioxides in plain r²SCAN are bound too weakly by 0.4 eV for each Pr, 0.25 for Nd and 0.1 for Sm, and too strongly by up to 0.1 for Tb to Er and 0.2 for Tm. Gd's and Lu's, with 4f in the valence, are 0.15 and 0.2 too weak on that scale. The steps are smaller in alloys. The energy above competing phases mostly cancels these steps. A frozen 4f shell overstates the lanthanides' contraction. In our r²SCAN tests against measured cells, insulators' volumes were typically 2% too large with Pr or Nd and 1 to 2% too small with Dy to Tm, against 0.5% too large with Y, La or Lu."], "values": {"volume_Å3_per_atom": 10.75, "density_g_per_cm3": 6.67, "formation_energy_eV_per_atom": -3.555, "band_gap_eV": 4.48, "least_direct_gap_eV": 4.53, "magnetic_order_without_4f_moments": "none"}, "structure": {"cell": {"a": 5.353, "c": 12.996}, "sites": [["Pr", "6a", 0, 0, 0.25], ["Al", "6b", 0, 0, 0], ["O", "18e", 0.4586, 0, 0.25]], "relaxed_in": "r²SCAN", "starting_structure": "a calculated one from the Materials Project", "before_relaxation": {"space_group": "R-3c", "cell": {"a": 5.348, "c": 12.972}, "sites": [["Pr", "6a", 0, 0, 0.25], ["Al", "6b", 0, 0, 0], ["O", "18e", 0.4575, 0, 0.25]]}}, "notes_on_the_results": {"notes": ["Relaxed PrAlO₃: space group R-3c, 10 atoms in the primitive cell, 10.75 Å³ per atom, 6.67 g/cm³", "Neighbours: Pr has 12 O (3 at 2.46, 6 at 2.67 and 3 at 2.90 Å) [PrO₁₂ cuboctahedron]. Al has 6 O at 1.90 Å [AlO₆ octahedron]. O has 2 Al at 1.90 Å (167° apart) and 4 Pr (1 at 2.46, 2 at 2.67 and 1 at 2.90 Å). The shortest Pr–Al distance is 3.25 Å, Pr–Pr 3.77 Å and Al–Al 3.77 Å.", "Formation energy: −3.555 eV per atom, from double hcp Pr (space group P6_3/mmc), fcc Al (space group Fm-3m) and O₂ molecules.", "Magnetism: no moments survive from a start with parallel spins. Pr's 4f moment is left out, since its 4f electrons are held in the core.", "Band gap (r²SCAN): 4.48 eV, indirect, from the zone-boundary point k = (0, 0.5, 1) to Γ. The least direct gap is 4.53 eV, at Γ. Here k is in the reciprocal axes of the conventional cell."]}, "run_times": {"this_calculation": ["Our DFT code, r²SCAN single point, 2 runs (10 atoms): 5 s (7×7×7 k-mesh) and 8 s (108 k-points, spin-polarised) on 4 vCPUs (AMD EPYC).", "Our DFT code, r²SCAN relaxation (10 atoms, 108 k-points, 6 steps): 9 s on 4 vCPUs (AMD EPYC).", "Our DFT code, r²SCAN single point with band energies, 2 runs (10 atoms, 108 k-points): 3 s (bands at 8 k-points) and 4 s (bands at 66 k-points) on 4 vCPUs (AMD EPYC).", "Together these used 1.9 vCPU-minutes."]}}